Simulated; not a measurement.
{"formula": "Sr8Ni3N8", "space_group": "C2/m", "property": "orbital make-up of the electronic states", "method": {"name": "r²SCAN, with Löwdin's projections of the states", "program": "our DFT code", "known_error": "In our tests on 61 crystals, our DFT code and VASP agreed within 0.05 eV on a centre and 1 point on a share nine times in ten, but another choice of orbitals often changes a share by 10 to 60% of itself, and typically moves a centre by 0.1 eV, or by 0.3 for an early metal's d and 0.7 for a metal's p."}, "notes": ["Our DFT code projects the states on free atoms' orbitals, made orthogonal by Löwdin's method, and our own script averages over energy, so counts and shares are approximate.", "A shell's centre is the mean energy of the middle 80% of its filled states, over all its element's atoms, and its marks are the means around their 10% and 90% points. Its count includes its share of the bonds, so a formally empty shell has one too.", "What a shell has below the lowest energy that is counted, as in the 2s bands of N, O and F, is left out, so its count can be short.", "Energies are from the valence-band top, and states are counted down to −12 eV. A shell may have gaps between its marks, so its centre is a mean and needn't be a level. Weight in a distant band can pull a mark far out, and the centre too.", "The shares of the highest filled and the lowest empty state are means over any states that are degenerate with them. Those within 0.3 eV can differ, since a flatter band nearby can outweigh that state.", "The rest of the states lies in shells that aren't named, such as most elements' outer s, or in no orbital, as between the atoms. Most metals' empty p shells aren't projected on, so their neighbours' counts and shares take in part of that weight.", "The empty d shell of Sr is projected on for the shares, and not for the counts.", "The d shell of Sr is wide enough to take in part of the neighbours' states, so its weight in the filled states can be too high.", "The remaining notes are on the crystal's structure and ground state.", "r²SCAN can choose the wrong magnetic order, or give one to a crystal that really has none."], "caution": "The crystal's structure or ground state is in some doubt; see the notes after the results.", "structure": {"cell": {"a": 18.571, "b": 5.285, "c": 7.489, "beta": 105.54}, "sites": [["Sr", "4i", 0.097, 0, 0.4602], ["Sr", "4i", 0.17, 0, 0.9801], ["Sr", "4i", 0.3012, 0, 0.6792], ["Sr", "4i", 0.4699, 0, 0.2462], ["Ni", "2a", 0, 0, 0], ["Ni", "4i", 0.3115, 0, 0.2868], ["N", "4i", 0.0262, 0, 0.7938], ["N", "4i", 0.22, 0, 0.3345], ["N", "4i", 0.3234, 0, 0.0601], ["N", "4i", 0.3981, 0, 0.4956]], "relaxed_in": "r²SCAN", "starting_structure": "a calculated one from the Materials Project"}, "values": {"filled_shells": {"Ni 3d": {"electrons_per_atom": 8.3, "centre_eV": -3.2, "lower_mark_eV": -5.0, "upper_mark_eV": -1.1}, "N 2p": {"electrons_per_atom": 4.6, "centre_eV": -2.41, "lower_mark_eV": -4.4, "upper_mark_eV": -0.7}}, "shares_within_0.3_eV_of_the_valence_band_top_percent": {"N 2p": 56, "Ni 3d": 29, "Sr 4d": 11, "the rest": 4}, "shares_within_0.3_eV_of_the_conduction_band_bottom_percent": {"Ni 3d": 41, "N 2p": 39, "Sr 4d": 16, "the rest": 4}, "shares_of_the_highest_filled_state_percent": {"N 2p": 64, "Ni 3d": 26, "Sr 4d": 7, "the rest": 4}, "shares_of_the_lowest_empty_state_percent": {"Ni 3d": 43, "N 2p": 38, "Sr 4d": 15, "the rest": 4}}, "ground_state": {"method": "r²SCAN", "program": "our DFT code", "energy_above_hull_meV_per_atom": 92, "magnetic_order": "antiferromagnetic"}, "notes_on_the_results": {"notes": ["The remaining notes are on the crystal's structure and ground state.", "Against the structure on which the magnetic orders were first compared, the lowest one's relaxation shifts atoms by up to 0.04 Å.", "Without a U, the gap in r²SCAN of a compound with moments on an open d shell can be several times too narrow."]}, "run_times": {"this_property": ["Our DFT code, r²SCAN single point with density of states, 2 runs (38 atoms, 48 k-points, 336-point k-mesh for the density of states, spin-polarised): 5.9 to 8.1 min each on 16 vCPUs.", "Of these, the runs added for the analysis of the shells (methods run: r²SCAN) used 94 vCPU-minutes.", "Of these, the runs added for the analysis of the band edges (methods run: r²SCAN) used 2.2 vCPU-hours.", "A calculation may also rest on runs that weren't added for it."]}}